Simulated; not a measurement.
{"material": "amorphous SiO₂/largely crystalline HfO₂ with an oxide layer of 50% Ba and 50% Th", "family": "dipole layers between amorphous silica and largely crystalline hafnia", "design": {"dopant": "Ba", "codopant": "Th", "share": 50}, "added_cations_1e14_per_cm2": {"Ba": 3.63, "Th": 3.63}, "method": "Learned potentials made this structure. NEP89 quenched the two films, and PET-MAD relaxed them, and then, with every mass set to 25 u, melted the middle of the stack at 5000 K, held it at 3200 K for 4.5 ps, cooled it to 1400 K in 9 ps and then to 100 K, and relaxed it. r²SCAN at 500 eV (PAW, Γ point, dipole correction) then relaxed it for up to 12 steps, towards 0.12 eV/Å. Atoms tagged 0 stayed where the potentials put them, and those tagged 2 moved as one body. The undoped stacks' and crystalline oxides' values were calculated beforehand in the DFT code, with the same PAW files. A threshold shift is the vacuum step of a blank, which is the same stack with a layer of HfO₂, less this stack's.", "check_against_measurements": "This method missed its check: for six elements, differences between mean shifts were 0.32 V off, where 0.25 was allowed and predicting no change gives 0.44. That supports a large change's direction, and not its size. The other quantities are unchecked. No measured shift was compared for Ba. No measured shift was compared for Th.", "limits": "There is no silicon channel, gate metal or fixed charge, and the layer was put at the interface by hand. The potentials have no explicit long-range electrostatics. PET-MAD's energies favour large dipoles more than r²SCAN's do, so it probably exaggerates differences between layers. The slab's free faces can set its gap. The melt's height is fixed by an assumed volume for each oxide, which the added thickness mostly repeats.", "note": "This is one small glass. Its step scatters from glass to glass by 0.6 to 1.2 V, depending on the layer, so only the mean of many is a prediction. A state's shares are as the DFT code divides it among the atoms, and another division would give other shares.", "zero_of_the_shifts": "The blank only adds HfO₂ to HfO₂, which should shift nothing, yet its vacuum step lies 0.26 ± 0.05 V from that of the stack with no layer, for an unknown cause. So the zero of these shifts is unsure by about that much, and those from the blank were mostly more negative than the measured ones.", "threshold_shift_of_all_cells_V": {"mean": -1.018, "standard_error": 0.074, "cells": 128, "mean_from_the_stack_with_no_layer": -0.753}, "r2SCAN": {"vacuum_step_hafnia_less_silica_eV": -0.551, "slab_gap_eV": 4.101, "highest_filled_state_shares": {"O": 0.93, "Si": 0.02, "Hf": 0.01, "Th": 0.0, "Ba": 0.04}, "lowest_empty_state_shares": {"O": 0.42, "Si": 0.0, "Hf": 0.56, "Th": 0.02, "Ba": 0.0}, "threshold_shift_V": -0.877, "largest_force_left_eV_per_angstrom": 0.096, "dopants": {"Ba": {"effective_coordination_number": 6.73, "oxygen_bond_angstrom": 2.79, "share_of_its_oxygens_on_Si": 0.48, "share_of_its_oxygens_on_Hf": 0.63}, "Th": {"effective_coordination_number": 5.96, "oxygen_bond_angstrom": 2.35, "share_of_its_oxygens_on_Si": 0.3, "share_of_its_oxygens_on_Hf": 0.74}}, "Si_O_Si_bridges": 42, "oxygens_on_one_Si": 12, "O_O_bonds": 0}, "structure_from_the_learned_potentials": {"cell_angstrom": [10.5, 10.5, 30.0], "elements": "O Si Si Si O O O Si O O O Si Si O Si O Si Si Si O Si O O Si O O O Si Si O O O O O Si O O Si O O Si O O O O Si O O Si O O O O Si O Si O O O Si Si O O Si O O O O O O O O O O O O O O O Hf O O O Hf O O O Hf O O Hf O Hf O O O O Hf O O O Hf O O Hf O O Hf Hf Hf O O O Hf O Hf O O O O O Hf Hf Hf Hf O O O Hf Hf O O Hf O O O Hf Hf Hf O Hf O O O O O Th O Ba Ba O Ba Ba Th O O O Th O O O O O Th", "tags": "00111100000110111001000110100110001110100111110011010100111110001101111012212111111212121221211121122221122121122121221212122111122212221121222111111111111111111111", "positions_angstrom": [[3.377, 3.662, 6.003], [4.443, 4.417, 6.987], [7.207, 6.633, 9.141], [5.507, 2.492, 11.498], [8.982, 4.904, 11.438], [0.869, 5.805, 12.165], [4.053, 10.207, 8.452], [3.452, 9.07, 7.449], [10.32, 10.194, 5.817], [0.429, 7.787, 7.1], [9.6, 4.135, 7.314], [3.76, 8.886, 12.386], [4.948, 10.296, 9.87], [0.727, 4.237, 5.359], [6.014, 8.658, 14.366], [5.021, 1.321, 10.462], [1.864, 6.67, 11.164], [1.226, 7.245, 8.448], [0.24, 4.218, 8.433], [9.683, 4.515, 13.906], [5.361, 7.169, 6.931], [0.87, 9.965, 8.272], [9.397, 2.346, 5.326], [8.539, 9.921, 13.282], [0.622, 1.162, 10.27], [4.699, 8.564, 6.545], [5.317, 2.191, 13.065], [9.644, 3.925, 5.728], [10.428, 0.563, 8.947], [9.267, 7.685, 16.686], [9.045, 10.331, 9.363], [4.219, 6.012, 6.864], [7.773, 5.666, 7.959], [6.551, 6.678, 5.939], [0.874, 2.692, 10.684], [7.038, 3.071, 11.183], [10.324, 3.563, 9.8], [0.819, 9.331, 6.771], [4.629, 3.85, 11.149], [2.749, 7.837, 8.286], [1.814, 3.294, 6.206], [8.198, 7.813, 9.652], [0.46, 3.151, 12.168], [4.156, 9.309, 10.877], [8.0, 0.926, 13.39], [10.241, 4.622, 12.429], [6.019, 4.172, 6.594], [0.948, 5.666, 8.544], [8.05, 9.365, 10.174], [6.515, 9.823, 9.853], [9.992, 1.498, 7.693], [8.543, 9.438, 11.718], [1.41, 1.772, 5.796], [3.52, 4.176, 10.021], [2.364, 9.515, 6.321], [7.235, 5.285, 6.449], [3.222, 10.078, 13.264], [2.38, 3.073, 10.333], [1.025, 7.549, 10.08], [9.641, 6.293, 17.38], [7.368, 4.681, 11.491], [4.112, 3.984, 8.512], [5.928, 7.349, 8.459], [10.37, 1.303, 6.112], [6.754, 5.707, 10.395], [8.419, 5.262, 17.816], [1.483, 3.366, 7.804], [9.93, 9.885, 14.153], [2.675, 7.61, 12.232], [6.866, 4.84, 13.011], [2.934, 5.648, 10.459], [8.346, 4.826, 5.333], [1.095, 9.139, 19.802], [3.321, 5.374, 22.857], [10.32, 0.124, 22.854], [1.856, 1.612, 15.213], [6.82, 7.902, 22.666], [8.558, 3.777, 20.508], [5.065, 6.861, 20.972], [2.056, 9.306, 17.887], [0.89, 1.5, 20.725], [4.173, 9.361, 17.434], [5.032, 1.556, 20.955], [10.321, 3.9, 24.242], [2.537, 0.566, 18.508], [8.569, 2.607, 24.614], [8.601, 1.052, 21.102], [1.57, 1.237, 23.136], [4.362, 9.435, 20.192], [5.07, 7.859, 24.622], [3.321, 3.899, 24.239], [1.579, 6.805, 21.096], [5.072, 1.236, 23.136], [2.007, 4.108, 20.473], [0.061, 3.354, 18.572], [7.6, 8.772, 13.984], [3.319, 2.648, 22.653], [0.375, 0.484, 15.661], [6.511, 0.318, 19.312], [1.574, 5.047, 24.673], [3.32, 0.121, 22.85], [8.57, 6.492, 23.154], [1.57, 2.606, 24.607], [6.907, 3.253, 18.583], [3.335, 7.771, 20.526], [8.571, 10.303, 24.67], [10.321, 5.376, 22.861], [4.619, 7.296, 17.152], [10.319, 9.156, 24.249], [10.138, 0.316, 19.612], [10.432, 6.554, 18.811], [5.07, 2.606, 24.608], [10.313, 2.652, 22.655], [0.154, 3.364, 20.565], [5.071, 5.046, 24.672], [10.307, 7.633, 20.44], [10.311, 7.903, 22.667], [8.568, 7.86, 24.628], [7.132, 3.482, 16.045], [6.819, 2.65, 22.654], [8.98, 9.167, 19.905], [8.57, 1.24, 23.139], [7.14, 2.185, 20.331], [5.073, 6.488, 23.15], [6.822, 3.899, 24.242], [8.69, 1.47, 18.67], [5.634, 10.116, 14.877], [3.284, 6.609, 15.912], [4.504, 0.566, 18.697], [3.32, 9.155, 24.245], [6.822, 5.375, 22.858], [1.572, 10.302, 24.667], [8.823, 3.128, 17.581], [5.069, 10.302, 24.668], [1.568, 7.86, 24.62], [8.572, 5.048, 24.674], [5.365, 3.397, 17.14], [3.848, 3.26, 20.661], [6.821, 9.154, 24.248], [8.467, 6.758, 20.994], [1.571, 6.489, 23.15], [6.821, 0.122, 22.854], [3.318, 7.9, 22.665], [4.078, 2.769, 18.735], [0.071, 10.443, 17.636], [5.545, 4.168, 20.725], [6.938, 5.513, 19.614], [4.192, 3.477, 15.548], [7.709, 9.657, 16.987], [4.486, 5.456, 13.883], [9.378, 2.007, 15.911], [0.626, 7.339, 14.736], [2.137, 4.72, 17.653], [3.99, 1.153, 14.821], [5.205, 1.341, 16.923], [2.976, 7.403, 18.585], [5.154, 5.372, 17.818], [6.675, 8.917, 20.506], [5.898, 7.57, 15.553], [0.123, 5.452, 16.422], [1.634, 9.387, 15.938], [5.072, 8.156, 13.099], [6.445, 7.728, 18.657], [7.977, 2.991, 14.143]]}, "structure_after_r2SCAN": {"cell_angstrom": [10.5, 10.5, 30.0], "elements": "O Si Si Si O O O Si O O O Si Si O Si O Si Si Si O Si O O Si O O O Si Si O O O O O Si O O Si O O Si O O O O Si O O Si O O O O Si O Si O O O Si Si O O Si O O O O O O O O O O O O O O O Hf O O O Hf O O O Hf O O Hf O Hf O O O O Hf O O O Hf O O Hf O O Hf Hf Hf O O O Hf O Hf O O O O O Hf Hf Hf Hf O O O Hf Hf O O Hf O O O Hf Hf Hf O Hf O O O O O Th O Ba Ba O Ba Ba Th O O O Th O O O O O Th", "tags": "00111100000110111001000110100110001110100111110011010100111110001101111012212111111212121221211121122221122121122121221212122111122212221121222111111111111111111111", "positions_angstrom": [[3.377, 3.662, 6.003], [4.443, 4.417, 6.987], [7.207, 6.64, 9.133], [5.477, 2.512, 11.479], [8.937, 4.907, 11.396], [0.812, 5.758, 12.116], [4.053, 10.207, 8.452], [3.452, 9.07, 7.449], [10.32, 10.194, 5.817], [0.429, 7.787, 7.1], [9.6, 4.135, 7.314], [3.627, 8.91, 12.339], [4.932, 10.302, 9.868], [0.727, 4.237, 5.359], [5.803, 8.693, 14.366], [5.006, 1.33, 10.451], [1.797, 6.658, 11.148], [1.226, 7.245, 8.448], [0.24, 4.218, 8.433], [9.573, 4.478, 13.861], [5.361, 7.169, 6.931], [0.87, 9.965, 8.272], [9.397, 2.346, 5.326], [8.348, 9.898, 13.235], [0.646, 1.16, 10.253], [4.699, 8.564, 6.545], [5.279, 2.226, 13.045], [9.644, 3.925, 5.728], [10.428, 0.563, 8.947], [8.897, 7.625, 16.642], [9.044, 10.346, 9.382], [4.219, 6.012, 6.864], [7.773, 5.666, 7.959], [6.551, 6.678, 5.939], [0.858, 2.69, 10.678], [7.003, 3.094, 11.161], [10.305, 3.548, 9.783], [0.819, 9.331, 6.771], [4.608, 3.874, 11.128], [2.749, 7.837, 8.286], [1.814, 3.294, 6.206], [8.212, 7.827, 9.58], [0.414, 3.122, 12.158], [4.122, 9.315, 10.852], [7.828, 0.911, 13.241], [10.172, 4.585, 12.407], [6.019, 4.172, 6.594], [0.948, 5.666, 8.544], [8.02, 9.36, 10.14], [6.492, 9.826, 9.804], [9.992, 1.498, 7.693], [8.438, 9.355, 11.697], [1.41, 1.772, 5.796], [3.496, 4.203, 10.012], [2.364, 9.515, 6.321], [7.235, 5.285, 6.449], [3.056, 10.135, 13.153], [2.356, 3.106, 10.333], [0.974, 7.553, 10.059], [9.248, 6.233, 17.344], [7.323, 4.704, 11.48], [4.112, 3.984, 8.512], [5.928, 7.349, 8.459], [10.37, 1.303, 6.112], [6.727, 5.736, 10.382], [8.017, 5.214, 17.771], [1.483, 3.366, 7.804], [9.723, 9.861, 14.105], [2.562, 7.633, 12.196], [6.792, 4.872, 12.983], [2.906, 5.676, 10.433], [8.346, 4.826, 5.333], [0.674, 9.095, 19.772], [2.864, 5.346, 22.801], [9.863, 0.095, 22.798], [1.59, 1.531, 15.195], [6.362, 7.873, 22.611], [8.124, 3.738, 20.447], [4.618, 6.824, 20.917], [1.66, 9.263, 17.874], [0.45, 1.475, 20.689], [3.772, 9.342, 17.385], [4.587, 1.506, 20.904], [9.864, 3.872, 24.187], [2.117, 0.526, 18.509], [8.112, 2.578, 24.558], [8.135, 0.997, 21.046], [1.113, 1.208, 23.081], [3.938, 9.399, 20.133], [4.612, 7.83, 24.567], [2.864, 3.87, 24.184], [1.135, 6.776, 21.044], [4.615, 1.207, 23.081], [1.583, 4.068, 20.422], [-0.342, 3.314, 18.539], [7.383, 8.778, 13.956], [2.862, 2.619, 22.598], [0.09, 0.439, 15.641], [6.083, 0.308, 19.236], [1.117, 5.018, 24.618], [2.863, 0.092, 22.795], [8.113, 6.464, 23.098], [1.112, 2.578, 24.552], [6.5, 3.216, 18.525], [2.901, 7.743, 20.484], [8.114, 10.274, 24.615], [9.864, 5.348, 22.806], [4.257, 7.293, 17.109], [9.862, 9.127, 24.194], [9.731, 0.279, 19.562], [10.021, 6.497, 18.783], [4.613, 2.577, 24.553], [9.856, 2.623, 22.6], [-0.274, 3.344, 20.524], [4.614, 5.017, 24.617], [9.87, 7.601, 20.39], [9.854, 7.874, 22.612], [8.11, 7.831, 24.573], [6.792, 3.41, 15.978], [6.362, 2.621, 22.598], [8.552, 9.14, 19.821], [8.113, 1.211, 23.084], [6.695, 2.158, 20.278], [4.615, 6.459, 23.095], [6.365, 3.87, 24.186], [8.288, 1.418, 18.605], [5.429, 10.159, 14.854], [2.981, 6.585, 15.832], [4.083, 0.539, 18.619], [2.863, 9.126, 24.19], [6.365, 5.346, 22.803], [1.114, 10.273, 24.612], [8.433, 3.077, 17.541], [4.612, 10.273, 24.613], [1.11, 7.831, 24.565], [8.115, 5.019, 24.619], [5.006, 3.382, 17.076], [3.418, 3.198, 20.592], [6.363, 9.125, 24.193], [8.017, 6.74, 20.934], [1.113, 6.46, 23.095], [6.364, 0.093, 22.798], [2.861, 7.871, 22.61], [3.67, 2.748, 18.657], [-0.298, 10.412, 17.599], [5.107, 4.105, 20.658], [6.518, 5.486, 19.568], [3.909, 3.472, 15.421], [7.386, 9.62, 17.019], [4.356, 5.497, 13.88], [9.068, 1.974, 15.86], [0.301, 7.255, 14.717], [1.755, 4.692, 17.635], [3.757, 1.199, 14.738], [4.787, 1.34, 16.85], [2.591, 7.363, 18.528], [4.786, 5.352, 17.755], [6.25, 8.936, 20.474], [5.62, 7.614, 15.559], [-0.262, 5.387, 16.4], [1.262, 9.294, 15.928], [4.898, 8.175, 13.091], [6.043, 7.704, 18.644], [7.78, 2.945, 14.113]]}, "run_times": ["melt and quench of 2 cells with the learned potential PET-MAD, 64 runs (164 atoms): 2,105 to 6,146 s each on 4 vCPUs (AMD EPYC, Intel Xeon).", "r²SCAN relaxation, 128 runs (164 atoms): 163 to 2,644 s each on 16 vCPUs (AMD EPYC, Intel Xeon).", "HSE06 single point, 4 runs (164 atoms): 470 to 730 s each on 16 vCPUs (AMD EPYC, Intel Xeon)."]}